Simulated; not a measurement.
{"formula": "Ba2Sr7Ca3", "space_group": "P2/m", "property": "orbital make-up of the electronic states", "method": {"name": "r²SCAN, with Löwdin's projections of the states", "program": "our DFT code", "known_error": "In our tests on 61 crystals, our DFT code and VASP agreed within 0.05 eV on a centre and 1 point on a share nine times in ten, but another choice of orbitals often changes a share by 10 to 60% of itself, and typically moves a centre by 0.1 eV, or by 0.3 for an early metal's d and 0.7 for a metal's p."}, "notes": ["Our DFT code projects the states on free atoms' orbitals, made orthogonal by Löwdin's method, and our own script averages over energy, so counts and shares are approximate.", "A shell's centre is the mean energy of the middle 80% of its filled states, over all its element's atoms, and its marks are the means around their 10% and 90% points. Its count includes its share of the bonds, so a formally empty shell has one too.", "Energies are from the Fermi level, and states are counted down to −17 eV. A shell may have gaps between its marks, so its centre is a mean and needn't be a level. Weight in a distant band can pull a mark far out, and the centre too.", "Densities of states are of both spins, and are converged to about 5%, except beside narrow peaks and in dips. Those at the Fermi level are averaged over about 0.1 eV, so beside a steep edge they take in its tail.", "The rest of the states lies in shells that aren't named, such as most elements' outer s, or in no orbital, as between the atoms. Most metals' empty p shells aren't projected on, so their neighbours' counts and shares take in part of that weight.", "The empty d shells of Ba, Sr and Ca are projected on for the shares, and not for the counts.", "The d shells of Ba, Sr and Ca are wide enough to take in part of the neighbours' states, so their weight at the Fermi level can be too high.", "These states are calculated without spin–orbit coupling, which would split Ba 5p."], "caution": "The crystal's structure or ground state is in some doubt; see the notes after the results.", "values": {"filled_shells": {"Ba 5p": {"electrons_per_atom": 6.0, "centre_eV": -14.77, "lower_mark_eV": -14.9, "upper_mark_eV": -14.7}}, "states_at_the_fermi_level_per_eV_per_atom": 0.64, "mean_states_per_eV_per_atom_in_ranges_from_the_fermi_level": {"−1.5 to 0 eV": 0.86, "−0.3 to 0 eV": 0.76, "0 to 0.3 eV": 1.26, "0 to 1.5 eV": 1.63}, "shares_at_the_fermi_level_percent": {"Sr 4d": 46, "Ba 5d": 18, "Ca 3d": 14, "the rest": 22}, "states_at_the_fermi_level_per_eV_per_atom_of_its_element": {"Ba 5d": 0.69, "Sr 4d": 0.5, "Ca 3d": 0.37}}, "structure": {"cell": {"a": 7.371, "b": 4.196, "c": 21.845, "beta": 92.96}, "sites": [["Ba", "2m", 0.2186, 0, 0.3366], ["Sr", "1b", 0, 0.5, 0], ["Sr", "2m", 0.1473, 0, 0.8416], ["Sr", "2m", 0.2543, 0, 0.5382], ["Sr", "2n", 0.3525, 0.5, 0.1586], ["Ca", "1d", 0.5, 0, 0], ["Ca", "2n", 0.2923, 0.5, 0.6944]], "relaxed_in": "r²SCAN", "starting_structure": "a calculated one from the Alexandria database"}, "ground_state": {"method": "r²SCAN", "program": "our DFT code", "energy_above_hull_meV_per_atom": 58, "magnetic_order": "ferromagnetic", "kind_of_order_is_decided_in_this_method": false}, "notes_on_the_results": {"notes": ["Within 1.5 eV of the Fermi level the density of states, per eV and atom and averaged over about 0.1 eV, is highest (2.47) at the upper end of that range. Within 1.5 eV of the Fermi level it is lowest (0.62) at −0.05 eV.", "The remaining notes are on the crystal's structure and ground state.", "The magnetic order is undecided, since a rougher run with opposed spins, which are slight within the atomic spheres, ended near or below parallel spins and wasn't followed up. DFT often gives a metal weak moments that the real one lacks, so this one's may not be real.", "In its magnetic order, a distortion shifts atoms by up to 0.02 Å, which is averaged out in the structure that is given."]}, "run_times": {"this_property": ["Our DFT code, r²SCAN single point with density of states, 3 runs (12 atoms, 135 k-points, 432-point k-mesh for the density of states, spin-polarised): 14 to 18 min each on 16 vCPUs, summing to 47 min.", "Our DFT code, r²SCAN single point with density of states (12 atoms, 312 k-points, 432-point k-mesh for the density of states, spin-polarised): 28 min on 32 vCPUs (Intel Xeon).", "Our DFT code, r²SCAN single point with density of states, with its SCF unconverged (12 atoms, 312 k-points, 432-point k-mesh for the density of states, spin-polarised): 7.1 min on 16 vCPUs (AMD EPYC).", "Together these used 29 vCPU-hours.", "Of these, the runs added for the analysis of the shells (methods run: r²SCAN) used 24 vCPU-hours.", "Of these, the runs added for the analysis of the Fermi level (methods run: r²SCAN) used 4.8 vCPU-hours.", "A calculation may also rest on runs that weren't added for it."]}}